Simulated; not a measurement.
{"formula": "Nb5Mn4Fe", "space_group": "P4/mmm", "property": "magnetocrystalline anisotropy and orbital moments", "method": {"name": "r²SCAN with spin–orbit coupling, in the projected form, by second variation, summed by tetrahedra", "program": "dft", "known_error": "On 20 ferromagnetic metals in our tests, given their measured structures and orders, it had the measured easy direction for 16 and the anisotropy constant within a factor of two for 10, but another order can reverse its sign. r²SCAN has no unique form for spins that can tilt. On 60 random magnets with small cells, in the DFT code but with smearing, older PAW data and coarser k-meshes, the spin–orbit part in its multicollinear form, which we trust less, differed from the projected form's by a median of 21%, and had the other sign for 6. In the projected form, second variation came within 10% of self-consistent runs for 56 of the 58 of those that had both."}, "notes": ["The anisotropy is for 0 K, and includes the dipolar energy. We haven't tested the orbital moments against measurements.", "An element's sites are numbered as they come in the structure.", "The remaining notes are on the crystal's structure and ground state.", "r²SCAN can give a metal moments that are too large, or that the real one lacks, and can choose the wrong order."], "caution": "The crystal's structure or ground state is in some doubt; see the notes after the results.", "values": {"anisotropy_constant_MJ_per_m3": 0.17, "anisotropy_energy_meV_per_magnetic_atom": 0.16, "easy_axis": "c", "direction_is_clear_of_the_k_point_error": true, "spin_magnetisation_T": 0.08, "orbital_moments_μB": {"spins along c": {"Nb3": 0.001, "Fe": 0.034}, "spins along a": {"Nb3": -0.003, "Fe": 0.032}}}, "structure": {"cell": {"a": 3.056, "c": 15.28}, "sites": [["Nb", "1a", 0, 0, 0], ["Nb", "2g", 0, 0, 0.1996], ["Nb", "2g", 0, 0, 0.3989], ["Mn", "2h", 0.5, 0.5, 0.0997], ["Mn", "2h", 0.5, 0.5, 0.2995], ["Fe", "1d", 0.5, 0.5, 0.5]], "relaxed_in": "r²SCAN", "starting_structure": "a calculated one from the Alexandria database"}, "ground_state": {"method": "r²SCAN", "program": "dft", "energy_above_hull_meV_per_atom": null, "magnetic_order": "ferromagnetic", "kind_of_order_is_decided_in_this_method": false}, "notes_on_the_results": {"notes": ["Spin–orbit coupling is added to the collinear state by second variation. In r²SCAN the spin moments within atomic spheres are Nb3 −0.13, Mn2 −0.12, Fe 1.74 μB.", "The easy axis is c. Spins at right angles to it, along a, cost 0.156 meV per magnetic atom more, so K = 0.175 MJ/m³, to within about 0.017 from the k-points and how they are summed.", "In meV per magnetic atom, the energy along a less that along c is made of +0.146 from spin–orbit coupling in second variation with smearing, +0.031 from removing the smearing and −0.021 from the dipolar fields between the atoms (without a sample's shape). Half the change in each element's spin–orbit energy is Nb +0.187, Mn −0.023, Fe −0.032. That splits what two elements cause together equally between them, and would add up to the first part if second order were exact.", "Orbital moments are means over a site's atoms, projected on orthogonalised (Löwdin) atomic orbitals, in second variation, and positive where parallel to the atom's spin.", "The anisotropy field 2|K|/M would be 5.2 T and the hardness 5.58, but no field, magnetic hardness or energy product is given as a value where μ₀M is under 0.2 T.", "The dipolar part is summed over the spin density of the run without spin–orbit coupling. It leaves out each atom's field on itself, taking an atom to be all the points that lie nearest to it. With touching spheres as the atoms, it would be −0.020 meV per magnetic atom, in place of −0.021.", "In its projected form, r²SCAN sees the spin density only along the direction that is being tested, so a tilt of the spins away from that direction has no exchange field.", "The finest k-mesh has 2,304 points. The directions' energies are summed on it by tetrahedra, which have no smearing but converge more slowly with the k-mesh. The density, the spin and orbital moments and the elements' shares have a Gaussian smearing of 0.1 eV. The PAW data and the cutoff, of 561 eV, are the defaults of the DFT code.", "The remaining notes are on the crystal's structure and ground state.", "The magnetic order is undecided, since the lowest states are too close to rank with confidence.", "The energy above the hull isn't given."]}, "run_times": {"this_property": ["r²SCAN single point (10 atoms, 288 k-points, spin-polarised): 24 s on 4 vCPUs (Intel Xeon).", "NumPy and SciPy, dipolar sum over the spin density: 6 s on 4 vCPUs (Intel Xeon).", "r²SCAN single point with force-theorem magnetic anisotropy, continued from the converged state (10 atoms, 288 k-points, 2,304-point k-mesh for the non-self-consistent bands, spin-polarised): 3.5 min on 4 vCPUs (Intel Xeon).", "Together these used 16 vCPU-minutes."]}}